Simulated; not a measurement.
{"material": "amorphous SiO₂/largely crystalline HfO₂ with an oxide layer of 50% Ce and 50% Gd, at 10.9×10¹⁴ cations/cm²", "family": "thinner and thicker dipole layers between amorphous silica and largely crystalline hafnia", "design": {"dopant": "Ce", "codopant": "Gd", "share": 50, "cations": 12}, "added_cations_1e14_per_cm2": {"Ce": 5.44, "Gd": 5.44}, "method": "Learned potentials made this structure. NEP89 quenched the two films, and PET-MAD relaxed them, and then, with every mass set to 25 u, melted the middle of the stack at 5000 K, held it at 3200 K for 4.5 ps, cooled it to 1400 K in 9 ps and then to 100 K, and relaxed it. r²SCAN in VASP at 420 eV (PAW, Γ point, dipole correction) then relaxed it for up to 12 steps, towards 0.12 eV/Å. Atoms tagged 0 stayed where the potentials put them, and those tagged 2 moved as one body. A threshold shift is the vacuum step of a blank, which is the same stack with a layer of HfO₂, less this stack's. The learned potential is poor for open 4f shells, so it melted Y in place of Gd, and only the DFT relaxation tells the two apart. There Gd is trivalent, with its 4f electrons held in the core, so their levels are left out of the gap. Our DFT code has no PAW file of Eu, Gd or Yb with 4f in the core, so VASP calculated these cells. The undoped ones are our DFT code's. The blank's layer has as many cations as this one. What HSE06 adds to the blank is taken from a blank with eight. No cell was tested for whether bonds still join the silica to the hafnia.", "check_against_measurements": "At this dose the method failed its check. With La, Al and Y, mean shifts from the blank were 0.37 V off, where predicting no shift gives 0.29, though the three came out in the measured order. From the stack with no layer, which wasn't the check's zero, they were 0.20 V off. The measured values were interpolated or scaled from other doses, and the other elements and quantities are unchecked at this one. No measured shift was compared for Ce. Measured with Gd alone, in other stacks: about −0.35 V from a cap of unknown dose, though +0.11 V without the gate's silicon overlayer (Caraveo-Frescas et al., Applied Physics Letters, 2012).", "limits": "There is no silicon channel, gate metal or fixed charge, and the layer was put at the interface by hand. The potentials have no explicit long-range electrostatics. PET-MAD's energies favour large dipoles more than r²SCAN's do, so it probably exaggerates differences between layers. The slab's free faces can set its gap. The melt's height is fixed by an assumed volume for each oxide, which the added thickness mostly repeats.", "note": "This is one small glass. Its step scatters from glass to glass by 0.6 to 1.2 V, depending on the layer, so only the mean of many is a prediction. A state's shares are of its weight inside VASP's PAW spheres, and another division would give other shares.", "zero_of_the_shifts": "The blank only adds HfO₂ to HfO₂, which should shift nothing, yet its vacuum step lies 0.41 ± 0.05 V from that of the stack with no layer, for an unknown cause. So the zero of these shifts is unsure by about that much, and those from the blank were mostly more negative than the measured ones.", "threshold_shift_of_all_cells_V": {"mean": -0.702, "standard_error": 0.07, "cells": 125, "mean_from_the_stack_with_no_layer": -0.285}, "left_out_of_the_mean_because": "the gap was under 0.2 eV", "r2SCAN": {"vacuum_step_hafnia_less_silica_eV": -2.373, "slab_gap_eV": 0.079, "highest_filled_state_shares": {"Si": 0.01, "O": 0.94, "Hf": 0.0, "Ce": 0.04, "Gd": 0.0}, "lowest_empty_state_shares": {"Si": 0.0, "O": 0.01, "Hf": 0.0, "Ce": 0.99, "Gd": 0.0}, "threshold_shift_V": 1.667, "largest_force_left_eV_per_angstrom": 0.633, "dopants": {"Ce": {"effective_coordination_number": 4.41, "oxygen_bond_angstrom": 2.199, "share_of_its_oxygens_on_Si": 0.56, "share_of_its_oxygens_on_Hf": 0.41}, "Gd": {"effective_coordination_number": 6.51, "oxygen_bond_angstrom": 2.362, "share_of_its_oxygens_on_Si": 0.37, "share_of_its_oxygens_on_Hf": 0.67}}, "Si_O_Si_bridges": 37, "oxygens_on_one_Si": 22, "O_O_bonds": 0}, "structure_from_the_learned_potentials": {"cell_angstrom": [10.5, 10.5, 31.0], "elements": "Si Si O O Si O Si O O O O O Si O O O Si O O O O Si O O Si O O O O O Si O O O O O O Si O O Si O O O Si O O O O O O Si O Si O O O Si O Si Si O Si Si Si Si Si O Si O Si O O O O Hf O Hf O O Hf O O Hf Hf Hf O Hf Hf O Hf O O O O O O O O Hf Hf O O O Hf Hf O Hf O O O O O Hf O O Hf Hf O O O Hf O O O O O Hf O O O Hf Hf O O O O Hf Hf Hf O O O O O Ce O Gd O O Gd O Ce O O O O Gd O O O O Gd Gd Ce Ce O Ce O O O Ce O Gd O O O", "tags": "111011001010100101001111001110011000111011100111001000000111101000000110222122221111121121111222212122212212221121122211112111211122212211212121111111111111111111111111111111111", "positions_angstrom": [[0.226, 7.48, 11.059], [1.838, 5.053, 10.311], [9.586, 7.955, 9.92], [8.092, 8.083, 7.793], [0.222, 2.846, 9.083], [0.075, 8.458, 17.075], [3.524, 4.917, 7.819], [3.116, 3.634, 6.874], [3.322, 0.711, 10.819], [4.098, 6.416, 5.327], [4.883, 1.514, 12.784], [0.769, 2.7, 5.898], [3.617, 0.555, 12.426], [2.774, 8.664, 6.297], [2.64, 6.227, 7.46], [7.645, 1.549, 9.731], [5.498, 5.743, 5.959], [0.528, 4.249, 9.789], [1.29, 6.825, 5.371], [4.812, 10.078, 5.891], [5.468, 9.822, 10.121], [6.458, 8.303, 17.536], [1.382, 6.622, 10.321], [8.618, 0.044, 11.486], [6.309, 0.128, 6.085], [5.06, 5.32, 7.466], [0.858, 7.178, 14.826], [6.991, 8.401, 19.078], [3.145, 4.718, 9.382], [6.863, 2.955, 7.528], [2.055, 2.389, 6.854], [5.072, 1.763, 9.164], [3.932, 9.475, 12.735], [10.346, 6.828, 7.712], [1.585, 2.335, 8.412], [8.13, 5.674, 8.806], [2.335, 0.73, 13.404], [8.255, 3.587, 13.174], [6.955, 2.844, 13.775], [6.619, 6.899, 5.903], [8.822, 1.516, 10.869], [10.22, 1.706, 10.102], [9.872, 6.518, 12.086], [3.594, 10.123, 8.326], [2.75, 7.057, 6.066], [7.805, 5.127, 12.888], [7.408, 7.579, 11.752], [2.119, 6.696, 17.164], [6.418, 1.572, 5.326], [9.166, 7.465, 5.471], [8.707, 2.766, 11.87], [3.431, 10.082, 6.72], [10.021, 4.987, 5.961], [7.791, 7.989, 6.186], [2.642, 0.963, 6.356], [6.151, 4.342, 5.352], [6.517, 0.387, 7.67], [0.627, 9.93, 16.495], [6.057, 9.576, 16.595], [4.314, 0.366, 9.595], [5.981, 1.579, 13.962], [9.66, 3.036, 7.881], [8.353, 6.652, 12.685], [9.029, 7.041, 8.632], [10.364, 6.546, 6.101], [6.956, 3.012, 5.895], [6.589, 1.735, 8.556], [8.534, 3.008, 5.499], [9.867, 3.431, 6.306], [6.13, 5.121, 15.797], [0.723, 7.034, 16.409], [7.341, 9.453, 5.633], [5.87, 7.437, 25.668], [8.262, 9.186, 23.661], [3.062, 0.436, 25.615], [3.335, 2.673, 15.96], [5.541, 2.186, 23.857], [9.679, 0.433, 24.146], [5.869, 0.437, 25.668], [3.013, 9.187, 23.658], [5.47, 5.226, 17.557], [10.467, 3.849, 22.11], [3.769, 4.227, 16.985], [7.376, 1.664, 21.484], [7.237, 5.695, 21.764], [7.014, 9.186, 25.245], [9.204, 0.52, 21.971], [5.013, 3.646, 20.307], [4.428, 7.436, 24.141], [5.508, 1.692, 20.42], [8.51, 9.105, 21.515], [3.823, 5.13, 19.26], [5.546, 5.664, 20.782], [5.541, 5.686, 23.856], [3.012, 2.187, 23.659], [0.62, 0.433, 25.671], [3.012, 5.69, 23.659], [6.206, 3.534, 18.594], [8.31, 3.937, 25.62], [3.468, 6.085, 21.087], [1.766, 5.683, 25.246], [5.87, 3.937, 25.67], [0.29, 9.185, 23.858], [9.644, 9.255, 19.895], [7.015, 5.686, 25.246], [1.765, 2.184, 25.246], [8.674, 5.373, 20.46], [7.014, 2.185, 25.246], [0.62, 3.934, 25.674], [3.061, 3.936, 25.614], [2.15, 9.984, 19.291], [6.776, 10.212, 21.36], [8.262, 2.187, 23.662], [3.634, 0.823, 19.664], [7.614, 5.631, 18.073], [3.062, 7.437, 25.617], [9.678, 7.434, 24.146], [4.429, 3.937, 24.142], [3.94, 3.962, 22.077], [6.818, 3.632, 21.616], [4.394, 7.608, 22.135], [1.942, 2.968, 21.804], [0.29, 5.684, 23.859], [5.177, 7.296, 17.51], [1.424, 3.067, 16.413], [7.002, 7.681, 21.557], [0.289, 2.184, 23.861], [0.138, 5.761, 21.252], [4.924, 9.871, 18.937], [3.299, 3.692, 14.283], [0.622, 7.434, 25.671], [1.767, 9.183, 25.245], [9.678, 3.934, 24.147], [1.856, 4.762, 20.805], [8.311, 7.436, 25.621], [8.311, 0.435, 25.619], [3.56, 7.806, 19.919], [5.417, 8.767, 20.667], [4.429, 0.438, 24.143], [8.464, 3.849, 18.826], [5.54, 9.187, 23.855], [0.37, 6.28, 19.374], [8.262, 5.688, 23.661], [2.179, 9.615, 16.148], [2.127, 4.585, 11.816], [2.099, 8.939, 13.634], [0.273, 0.623, 17.516], [1.738, 4.625, 18.338], [4.011, 10.221, 21.438], [5.263, 1.749, 15.428], [3.28, 8.535, 17.849], [10.11, 5.951, 16.851], [6.207, 1.167, 17.479], [8.23, 1.906, 19.719], [10.416, 3.275, 19.005], [8.511, 3.438, 16.922], [7.816, 7.84, 16.717], [9.099, 7.31, 18.595], [1.692, 7.122, 21.743], [3.024, 6.939, 13.423], [6.871, 0.201, 13.916], [0.836, 8.696, 11.891], [10.366, 0.953, 19.661], [8.192, 5.456, 15.732], [7.39, 9.153, 10.394], [8.062, 9.471, 15.079], [10.273, 10.299, 15.139], [2.074, 5.237, 13.793], [3.067, 2.724, 20.02], [8.03, 0.767, 16.463], [8.353, 7.307, 14.179], [2.103, 9.117, 21.449], [9.572, 7.394, 22.079], [9.946, 2.186, 15.97], [4.036, 1.498, 17.717], [1.471, 1.113, 21.243], [9.396, 3.695, 14.325]]}, "structure_after_r2SCAN": {"cell_angstrom": [10.5, 10.5, 31.0], "elements": "Si Si O O Si O Si O O O O O Si O O O Si O O O O Si O O Si O O O O O Si O O O O O O Si O O Si O O O Si O O O O O O Si O Si O O O Si O Si Si O Si Si Si Si Si O Si O Si O O O O Hf O Hf O O Hf O O Hf Hf Hf O Hf Hf O Hf O O O O O O O O Hf Hf O O O Hf Hf O Hf O O O O O Hf O O Hf Hf O O O Hf O O O O O Hf O O O Hf Hf O O O O Hf Hf Hf O O O O O Ce O Gd O O Gd O Ce O O O O Gd O O O O Gd Gd Ce Ce O Ce O O O Ce O Gd O O O", "tags": "111011001010100101001111001110011000111011100111001000000111101000000110222122221111121121111222212122212212221121122211112111211122212211212121111111111111111111111111111111111", "positions_angstrom": [[0.217, 7.392, 11.072], [1.836, 4.985, 10.313], [9.583, 7.913, 9.942], [8.092, 8.083, 7.793], [0.214, 2.818, 9.079], [0.235, 8.278, 17.062], [3.524, 4.917, 7.819], [3.116, 3.634, 6.874], [3.308, 0.684, 10.833], [4.098, 6.416, 5.327], [4.937, 1.464, 12.75], [0.769, 2.7, 5.898], [3.652, 0.505, 12.431], [2.774, 8.664, 6.297], [2.64, 6.227, 7.46], [7.639, 1.517, 9.736], [5.498, 5.743, 5.959], [0.499, 4.208, 9.82], [1.29, 6.825, 5.371], [4.812, 10.078, 5.891], [5.464, 9.823, 10.128], [6.61, 8.166, 17.496], [1.395, 6.556, 10.348], [8.646, -0.027, 11.454], [6.309, 0.128, 6.085], [5.06, 5.32, 7.466], [0.97, 6.974, 14.821], [7.106, 8.278, 19.048], [3.14, 4.689, 9.375], [6.863, 2.955, 7.528], [2.055, 2.389, 6.854], [5.075, 1.756, 9.183], [4.036, 9.432, 12.702], [10.346, 6.828, 7.712], [1.585, 2.335, 8.412], [8.13, 5.674, 8.806], [2.407, 0.65, 13.456], [8.284, 3.489, 13.174], [7.024, 2.707, 13.803], [6.619, 6.899, 5.903], [8.839, 1.454, 10.843], [10.226, 1.635, 10.059], [9.837, 6.386, 12.022], [3.594, 10.123, 8.326], [2.75, 7.057, 6.066], [7.793, 5.008, 12.862], [7.374, 7.468, 11.721], [2.314, 6.577, 17.133], [6.418, 1.572, 5.326], [9.166, 7.465, 5.471], [8.75, 2.679, 11.876], [3.431, 10.082, 6.72], [10.021, 4.987, 5.961], [7.791, 7.989, 6.186], [2.642, 0.963, 6.356], [6.151, 4.342, 5.352], [6.517, 0.387, 7.67], [0.727, 9.754, 16.459], [6.165, 9.448, 16.582], [4.302, 0.362, 9.6], [6.032, 1.447, 13.927], [9.66, 3.036, 7.881], [8.332, 6.532, 12.632], [9.029, 7.041, 8.632], [10.364, 6.546, 6.101], [6.956, 3.012, 5.895], [6.589, 1.735, 8.556], [8.534, 3.008, 5.499], [9.867, 3.431, 6.306], [6.255, 4.945, 15.784], [0.887, 6.852, 16.411], [7.341, 9.453, 5.633], [5.99, 7.354, 25.626], [8.382, 9.103, 23.619], [3.182, 0.353, 25.574], [3.448, 2.523, 15.975], [5.661, 2.104, 23.815], [9.799, 0.35, 24.104], [5.989, 0.354, 25.626], [3.133, 9.104, 23.617], [5.596, 5.094, 17.536], [10.634, 3.78, 22.093], [3.904, 4.071, 16.991], [7.518, 1.572, 21.456], [7.407, 5.624, 21.724], [7.134, 9.103, 25.204], [9.354, 0.429, 21.951], [5.181, 3.58, 20.304], [4.548, 7.354, 24.1], [5.63, 1.625, 20.491], [8.661, 9.023, 21.5], [4.016, 5.051, 19.256], [5.698, 5.578, 20.802], [5.661, 5.603, 23.814], [3.132, 2.105, 23.617], [0.74, 0.35, 25.63], [3.132, 5.607, 23.617], [6.321, 3.401, 18.578], [8.43, 3.854, 25.578], [3.626, 6.02, 21.05], [1.886, 5.601, 25.204], [5.989, 3.855, 25.628], [0.41, 9.102, 23.816], [9.791, 9.147, 19.894], [7.135, 5.603, 25.205], [1.885, 2.101, 25.204], [8.85, 5.332, 20.41], [7.134, 2.102, 25.205], [0.74, 3.852, 25.632], [3.181, 3.853, 25.572], [2.329, 9.945, 19.277], [6.94, 10.122, 21.294], [8.382, 2.104, 23.62], [3.837, 0.761, 19.672], [7.726, 5.481, 18.049], [3.182, 7.354, 25.576], [9.798, 7.351, 24.105], [4.549, 3.854, 24.1], [4.091, 3.866, 22.053], [7.033, 3.563, 21.528], [4.549, 7.527, 22.102], [2.111, 2.89, 21.765], [0.41, 5.601, 23.818], [5.331, 7.154, 17.471], [1.546, 2.91, 16.422], [7.163, 7.6, 21.528], [0.409, 2.102, 23.819], [0.316, 5.689, 21.243], [5.103, 9.814, 18.958], [3.388, 3.518, 14.31], [0.742, 7.351, 25.629], [1.886, 9.1, 25.203], [9.798, 3.851, 24.105], [2.031, 4.693, 20.802], [8.431, 7.354, 25.579], [8.431, 0.352, 25.577], [3.705, 7.734, 19.896], [5.589, 8.687, 20.655], [4.549, 0.355, 24.101], [8.583, 3.726, 18.849], [5.66, 9.104, 23.814], [0.6, 6.244, 19.398], [8.382, 5.605, 23.619], [2.284, 9.486, 16.097], [2.151, 4.462, 11.796], [2.229, 8.783, 13.593], [0.367, 0.449, 17.475], [1.9, 4.496, 18.332], [4.176, 10.134, 21.442], [5.323, 1.573, 15.405], [3.457, 8.474, 17.797], [10.315, 5.74, 16.903], [6.375, 1.086, 17.396], [8.346, 1.779, 19.685], [10.527, 3.198, 19.066], [8.638, 3.254, 16.967], [7.961, 7.699, 16.678], [9.251, 7.177, 18.616], [1.852, 7.054, 21.743], [3.153, 6.83, 13.404], [6.898, 0.064, 13.856], [0.802, 8.579, 11.957], [10.534, 0.846, 19.639], [8.334, 5.337, 15.728], [7.372, 9.099, 10.389], [8.164, 9.329, 14.972], [10.357, 10.088, 15.107], [2.2, 5.096, 13.766], [3.22, 2.656, 19.981], [8.158, 0.627, 16.341], [8.39, 7.189, 14.127], [2.258, 9.044, 21.368], [9.724, 7.316, 22.052], [10.064, 2.052, 15.905], [4.198, 1.377, 17.714], [1.645, 1.032, 21.256], [9.436, 3.619, 14.316]]}, "run_times": ["melt and quench of 2 cells with the learned potential PET-MAD, 64 runs (177 atoms): 2,506 to 5,642 s each on 4 vCPUs (AMD EPYC, Intel Xeon).", "r²SCAN relaxation in VASP, 128 runs (177 atoms): 2,319 to 20,330 s each on 16 vCPUs (AMD EPYC, Intel Xeon).", "HSE06 single point in VASP, 4 runs (177 atoms): 1,984 to 5,320 s each on 16 vCPUs (AMD EPYC)."]}